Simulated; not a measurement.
{"series": "on α-cristobalite SiO₂(101) with 4.9 single silanols per nm²: first Fe(iPr-amd)₂ binds at O–H and loses iPr-amd as HiPr-amd; and in this step H₂O replaces the grafted group's iPr-amd with OH, releasing HiPr-amd, with or without a helper, whose own adsorption counts in energies from the gas", "what_changes": "the helping molecule", "about": "These values are gathered from the members' own records, and the series may have further members that aren't given here. A pair of members is compared in the methods that have both. The methods disagree on it if two put it in opposite orders, each by more than any stated margin, and it's otherwise too close to tell if one is within that margin. Signs are counted likewise. A percentage is null where the mean size is within the margin. Agreement between methods doesn't show that they're right.", "quantities": [{"quantity": "the barrier from the lowest earlier minimum on the surface to the saddle, in eV"}, {"quantity": "the largest rise on the whole way from the reactants to the products, any desorption included, in eV", "methods_and_checks": ["Plane-wave PAW DFT on slabs in the DFT code, with no zero-point terms. A learned potential proposed the structures, r²SCAN+rVV10 converged them, and any other method is a single point on those. This sort of step missed our check against measurements. Against 4 measured apparent activation energies, of silanes with silica's OH and of water with Al–CH₃, with zero-point terms added, r²SCAN+rVV10 was off by 0.27 eV on average (31% of their mean size), and too low in 2. On the same structures the error was 0.26 eV (30%) in HSE06-D3(BJ), 0.28 eV (33%) in rev-vdW-DF2, 0.48 eV (56%) in RPBE. Of 5 differences over 0.3 eV between those cases, r²SCAN+rVV10 had the right sign in 3, and was off by 0.45 eV (55%) on average. One reference was measured in supercritical CO₂, and one is our slope through two measured rates. No barrier of a metal precursor, or on a nitride, was checked. As a rough test of energies, one molecule's ligand exchanges in r²SCAN+rVV10 released this share of a whole cycle's measured heat, which includes the film's condensation: 72% for Al₂O₃. RPBE has no dispersion term, so can put a state that dispersion binds, as it does a large adsorbed molecule, far too high. The methods' agreement is therefore also counted without it."], "members": [{"member": "none", "note": "Its own record lists a doubt.", "r²SCAN+rVV10": 1.83, "HSE06-D3(BJ)": 1.81, "rev-vdW-DF2": 1.66, "RPBE": 0.56, "ωB97M-V": 1.77}, {"member": "one H₂O from the gas, which passes the proton on", "r²SCAN+rVV10": 2.14, "HSE06-D3(BJ)": 2.16, "rev-vdW-DF2": 1.91, "RPBE": 0.48, "ωB97M-V": 2.19}], "agreement": {"margin": 0.03, "all methods but RPBE": {"on_each_member's_sign": {"agree": 2, "disagree": 0}, "on_each_pair's_order": {"agree": 1, "disagree": 0}}, "all methods": {"on_each_member's_sign": {"agree": 2, "disagree": 0}, "on_each_pair's_order": {"agree": 0, "disagree": 1}}, "HSE06-D3(BJ) against r²SCAN+rVV10": {"on_each_member's_sign": {"agree": 2, "disagree": 0}, "on_each_pair's_order": {"agree": 1, "disagree": 0}, "mean_difference": 0.0, "mean_absolute_difference_as_percent_of_the_mean_size": 1.0, "mean_absolute_difference_in_changes_between_members_as_percent_of_their_mean_size": 12.9}, "rev-vdW-DF2 against r²SCAN+rVV10": {"on_each_member's_sign": {"agree": 2, "disagree": 0}, "on_each_pair's_order": {"agree": 1, "disagree": 0}, "mean_difference": -0.2, "mean_absolute_difference_as_percent_of_the_mean_size": 10.1, "mean_absolute_difference_in_changes_between_members_as_percent_of_their_mean_size": 19.4}, "ωB97M-V against r²SCAN+rVV10": {"on_each_member's_sign": {"agree": 2, "disagree": 0}, "on_each_pair's_order": {"agree": 1, "disagree": 0}, "mean_difference": -0.005, "mean_absolute_difference_as_percent_of_the_mean_size": 2.8, "mean_absolute_difference_in_changes_between_members_as_percent_of_their_mean_size": 35.5}, "RPBE against r²SCAN+rVV10": {"on_each_member's_sign": {"agree": 2, "disagree": 0}, "on_each_pair's_order": {"agree": 0, "disagree": 1}, "mean_difference": -1.47, "mean_absolute_difference_as_percent_of_the_mean_size": 73.8, "mean_absolute_difference_in_changes_between_members_as_percent_of_their_mean_size": 125.8}}}, {"quantity": "the saddle's energy from the gas, in eV"}, {"quantity": "the adsorption energy, in eV", "methods_and_checks": ["Plane-wave PAW DFT on slabs in the DFT code, with no zero-point terms. A learned potential proposed the structures, r²SCAN+rVV10 converged them, and any other method is a single point on those. This sort of step missed our check against measurements. Against 4 measured apparent activation energies, of silanes with silica's OH and of water with Al–CH₃, with zero-point terms added, r²SCAN+rVV10 was off by 0.27 eV on average (31% of their mean size), and too low in 2. On the same structures the error was 0.26 eV (30%) in HSE06-D3(BJ), 0.28 eV (33%) in rev-vdW-DF2, 0.48 eV (56%) in RPBE. Of 5 differences over 0.3 eV between those cases, r²SCAN+rVV10 had the right sign in 3, and was off by 0.45 eV (55%) on average. One reference was measured in supercritical CO₂, and one is our slope through two measured rates. No barrier of a metal precursor, or on a nitride, was checked. As a rough test of energies, one molecule's ligand exchanges in r²SCAN+rVV10 released this share of a whole cycle's measured heat, which includes the film's condensation: 72% for Al₂O₃. RPBE has no dispersion term, so can put a state that dispersion binds, as it does a large adsorbed molecule, far too high. The methods' agreement is therefore also counted without it."], "members": [{"member": "none", "note": "Its own record lists a doubt.", "r²SCAN+rVV10": -0.8, "HSE06-D3(BJ)": -0.79, "rev-vdW-DF2": -0.72, "RPBE": -0.41, "ωB97M-V": -0.69}, {"member": "one H₂O from the gas, which passes the proton on", "r²SCAN+rVV10": -1.43, "HSE06-D3(BJ)": -1.34, "rev-vdW-DF2": -1.24, "RPBE": -0.6, "ωB97M-V": -1.35}], "agreement": {"margin": 0.03, "all methods but RPBE": {"on_each_member's_sign": {"agree": 2, "disagree": 0}, "on_each_pair's_order": {"agree": 1, "disagree": 0}}, "all methods": {"on_each_member's_sign": {"agree": 2, "disagree": 0}, "on_each_pair's_order": {"agree": 1, "disagree": 0}}, "HSE06-D3(BJ) against r²SCAN+rVV10": {"on_each_member's_sign": {"agree": 2, "disagree": 0}, "on_each_pair's_order": {"agree": 1, "disagree": 0}, "mean_difference": 0.05, "mean_absolute_difference_as_percent_of_the_mean_size": 4.5, "mean_absolute_difference_in_changes_between_members_as_percent_of_their_mean_size": 12.7}, "rev-vdW-DF2 against r²SCAN+rVV10": {"on_each_member's_sign": {"agree": 2, "disagree": 0}, "on_each_pair's_order": {"agree": 1, "disagree": 0}, "mean_difference": 0.135, "mean_absolute_difference_as_percent_of_the_mean_size": 12.1, "mean_absolute_difference_in_changes_between_members_as_percent_of_their_mean_size": 17.5}, "ωB97M-V against r²SCAN+rVV10": {"on_each_member's_sign": {"agree": 2, "disagree": 0}, "on_each_pair's_order": {"agree": 1, "disagree": 0}, "mean_difference": 0.095, "mean_absolute_difference_as_percent_of_the_mean_size": 8.5, "mean_absolute_difference_in_changes_between_members_as_percent_of_their_mean_size": 4.8}, "RPBE against r²SCAN+rVV10": {"on_each_member's_sign": {"agree": 2, "disagree": 0}, "on_each_pair's_order": {"agree": 1, "disagree": 0}, "mean_difference": 0.61, "mean_absolute_difference_as_percent_of_the_mean_size": 54.7, "mean_absolute_difference_in_changes_between_members_as_percent_of_their_mean_size": 69.8}}}, {"quantity": "the reaction energy, in eV"}]}